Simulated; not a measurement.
{"formula": "C7H3NO6U", "space_group": "P2_12_12_1", "property": "orbital make-up of the electronic states", "method": {"name": "r²SCAN+rVV10, with Löwdin's projections of the states", "program": "our DFT code", "known_error": "In our tests on 61 crystals, our DFT code and VASP agreed within 0.05 eV on a centre and 1 point on a share nine times in ten, but another choice of orbitals often changes a share by 10 to 60% of itself, and typically moves a centre by 0.1 eV, or by 0.3 for an early metal's d and 0.7 for a metal's p."}, "notes": ["Our DFT code projects the states on free atoms' orbitals, made orthogonal by Löwdin's method, and our own script averages over energy, so counts and shares are approximate.", "A shell's centre is the mean energy of the middle 80% of its filled states, over all its element's atoms, and its marks are the means around their 10% and 90% points. Its count includes its share of the bonds, so a formally empty shell has one too.", "What a shell has below the lowest energy that is counted, as in the 2s bands of N, O and F, is left out, so its count can be short.", "Energies are from the valence-band top, and states are counted down to −12 eV. A shell may have gaps between its marks, so its centre is a mean and needn't be a level. Weight in a distant band can pull a mark far out, and the centre too.", "In reality the 5f states of U are much changed by spin–orbit coupling and by correlation, which are left out, so their figures are only a rough guide.", "The shares of the highest filled and the lowest empty state are means over any states that are degenerate with them. Those within 0.3 eV can differ, since a flatter band nearby can outweigh that state.", "The rest of the states lies in shells that aren't named, such as most elements' outer s, or in no orbital, as between the atoms. Most metals' empty p shells aren't projected on, so their neighbours' counts and shares take in part of that weight.", "The d shell of U is wide enough to take in part of the neighbours' states, so its weight in the filled states can be too high.", "The remaining notes are on the crystal's structure and ground state.", "Where empty 5f levels set the gap, that in r²SCAN+rVV10 can be far narrower than a hybrid functional's, and we haven't tested it against measurement.", "With spin–orbit coupling a gap in r²SCAN+rVV10 is usually too narrow, so it needn't be nearer the real one than the gap without."], "caution": "The crystal's structure or ground state is in some doubt; see the notes after the results.", "structure": {"cell": {"a": 5.395, "b": 8.446, "c": 19.752}, "sites": [["U", "4a", 0.0448, 0.2365, 0.3735], ["C", "4a", 0.0002, 0.3026, 0.9347], ["C", "4a", 0.0166, 0.7116, 0.6238], ["C", "4a", 0.0917, 0.2672, 0.8169], ["C", "4a", 0.1257, 0.4459, 0.9318], ["C", "4a", 0.1508, 0.5596, 0.9895], ["C", "4a", 0.1701, 0.5106, 0.2585], ["C", "4a", 0.2127, 0.4122, 0.8186], ["O", "4a", 0.0528, 0.5277, 0.0457], ["O", "4a", 0.0778, 0.3756, 0.2676], ["O", "4a", 0.1765, 0.5814, 0.2026], ["O", "4a", 0.1818, 0.8675, 0.8513], ["O", "4a", 0.2289, 0.3164, 0.4766], ["O", "4a", 0.2235, 0.8496, 0.1081], ["N", "4a", 0.2296, 0.4987, 0.8749], ["H", "4a", 0.0831, 0.7659, 0.518], ["H", "4a", 0.0843, 0.2016, 0.7699], ["H", "4a", 0.1126, 0.5993, 0.6234]], "relaxed_in": "r²SCAN+rVV10", "starting_structure": "a measured one from the Crystallography Open Database"}, "values": {"filled_shells": {"U 6d": {"electrons_per_atom": 1.7, "centre_eV": -3.09, "lower_mark_eV": -6.6, "upper_mark_eV": -1.3}, "U 5f": {"electrons_per_atom": 2.6, "centre_eV": -1.27, "lower_mark_eV": -3.5, "upper_mark_eV": -0.1}, "C 2p": {"electrons_per_atom": 2.5, "centre_eV": -4.7, "lower_mark_eV": -9.8, "upper_mark_eV": -0.8}, "O 2p": {"electrons_per_atom": 4.5, "centre_eV": -2.43, "lower_mark_eV": -6.3, "upper_mark_eV": -0.5}, "N 2p": {"electrons_per_atom": 3.5, "centre_eV": -3.63, "lower_mark_eV": -8.7, "upper_mark_eV": -1.0}, "H 1s": {"electrons_per_atom": 0.7, "centre_eV": -5.17, "lower_mark_eV": -9.7, "upper_mark_eV": -2.7}}, "shares_within_0.3_eV_of_the_valence_band_top_percent": {"O 2p": 52, "U 5f": 31, "C 2p": 8, "N 2p": 1, "the rest": 8}, "shares_within_0.3_eV_of_the_conduction_band_bottom_percent": {"U 5f": 93, "O 2p": 3, "C 2p": 2, "U 6d": 1, "the rest": 1}, "shares_of_the_highest_filled_state_percent": {"O 2p": 56, "U 5f": 32, "C 2p": 2, "N 2p": 1, "the rest": 9}, "shares_of_the_lowest_empty_state_percent": {"U 5f": 97, "C 2p": 2}}, "ground_state": {"method": "r²SCAN+rVV10", "program": "our DFT code", "energy_above_hull_meV_per_atom": 175, "magnetic_order": "none"}, "notes_on_the_results": {"notes": ["The remaining notes are on the crystal's structure and ground state.", "The ground state's band edges weren't searched for again with spin–orbit coupling, so its gap with that may be too wide."]}, "run_times": {"this_property": ["Our DFT code, r²SCAN+rVV10 single point with density of states (72 atoms, 45 k-points, 231-point k-mesh for the density of states): 5.5 min on 16 vCPUs (AMD EPYC)."]}}